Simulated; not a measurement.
{"formula": "BeS", "space_group": "P6_3mc", "property": "surface energy and band edges", "of": {"face": "(1 1 -2 0)", "termination": "BeS, with BeS at 1.72 Å beneath it as cut"}, "method": {"name": "r²SCAN on a slab, with HSE06 for the band edges that are marked so", "program": "dft", "known_error": "In our tests on ten faces, ionisation energies were on average 0.4 eV off in HSE06 and 0.8 in r²SCAN, and up to 1.1 and 1.7 too low (MgO), and seven faces' affinities 0.3 and 0.4 eV off on average, and up to 0.9 and 1.2; the surface energy is untested."}, "notes": ["The band edges are the crystal's own, and leave out the face's states in the gap.", "The cut breaks 11.9 Be–S (2.11 Å) bonds per nm², for the two new faces together.", "The slab is bare and stoichiometric. A learned potential (PET-OMat) chose its cut and starting positions, from which r²SCAN relaxed it, with its middle held. A reconstruction may have been missed.", "The remaining notes are on the crystal's structure and ground state.", "The gap in r²SCAN is typically 20 to 30% too narrow, by our tests."], "values": {"surface_energy_J_per_m2": 0.7, "ionisation_energy_eV": 6.71, "electron_affinity_eV": 3.0, "ionisation_energy_hse06_eV": 7.07, "electron_affinity_hse06_eV": 2.88, "gap_at_face_eV": 3.36, "empty_surface_states_below_conduction_bottom_eV": 0.34, "tensile_surface_stress_averaged_over_directions_N_per_m": 0.3, "outer_atoms_move_out_from_slab_middle_A": {"Be": -0.38, "S": 0.08}}, "structure": {"cell": {"a": 3.442, "c": 39.393}, "sites": [["Be", "2a", 0, 0, 0], ["Be", "2a", 0, 0, 0.2141], ["Be", "2b", "1/3", "2/3", 0.0714], ["Be", "2b", "1/3", "2/3", 0.2855], ["Be", "2b", "1/3", "2/3", 0.4286], ["Be", "2b", "1/3", "2/3", 0.6428], ["Be", "2b", "1/3", "2/3", 0.857], ["S", "2a", 0, 0, 0.0535], ["S", "2a", 0, 0, 0.2677], ["S", "2b", "1/3", "2/3", 0.1249], ["S", "2b", "1/3", "2/3", 0.339], ["S", "2b", "1/3", "2/3", 0.4821], ["S", "2b", "1/3", "2/3", 0.6963], ["S", "2b", "1/3", "2/3", 0.9107]], "relaxed_in": "r²SCAN", "starting_structure": "a guess, made by putting other elements into another crystal's structure, and relaxing or resizing it with learned potentials", "slab": {"atoms": 252, "thickness_A": 15.5, "surface_cell": {"a": 5.96, "b": 39.39, "gamma": 90.0}}}, "ground_state": {"method": "r²SCAN", "program": "dft", "energy_above_hull_meV_per_atom": 0, "magnetic_order": "none"}, "run_times": {"this_property": ["The learned potential PET-OMat, first guess at the structure, which DFT may not use (28 atoms): 14 s on 4 vCPUs (AMD EPYC).", "The learned potential PET-OMat, screening and relaxations of candidate slabs, 8 runs: from 7 s (at most 128 atoms) to 7.8 min (at most 200 atoms, 8 faces) on 16 vCPUs, summing to 19 min.", "r²SCAN relaxation in a fixed cell, 5 runs (cell with vacuum): from 57 s (168 atoms, 3 k-points, 4 steps) to 5.5 min (252 atoms, 7 k-points, 5 steps) on 16 vCPUs (AMD EPYC), summing to 14 min.", "r²SCAN single point, 20 runs: from 8 s (28 atoms, 56 k-points) to 16 min (252 atoms, 20 k-points, cell with vacuum) on 16 vCPUs (AMD EPYC), summing to 1.7 h.", "r²SCAN single point, 4 runs (28 atoms): from 32 s (56 k-points) to 45 s (100 k-points) on 4 vCPUs (AMD EPYC), summing to 2.4 min.", "r²SCAN single point with band energies, 2 runs (252 atoms, cell with vacuum): 6.3 min (4 k-points, bands at 13 k-points) and 15 min (20 k-points, bands at 14 k-points) on 16 vCPUs (AMD EPYC).", "r²SCAN single point with band energies (28 atoms, 36 k-points, bands at 1 k-point): 13 s on 4 vCPUs (AMD EPYC).", "HSE06 single point, 3 runs: from 22 s (28 atoms, 36 k-points) to 13 min (168 atoms, 4 k-points, cell with vacuum) on 16 vCPUs, summing to 20 min.", "Together these used 47 vCPU-hours.", "These runs were for 6 cuts of its faces together."]}}